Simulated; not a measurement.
{"subject": "Segregation of Cl in place of Al to the Σ9 (221)[1-10] symmetric tilt boundary of NiAl (CsCl type)", "series": ["Guests in place of Al at the Σ9 (221)[1-10] symmetric tilt boundary of NiAl (CsCl type), in which the guest changes", "Cl in place of Al at the grain boundaries of NiAl (CsCl type), in which the boundary changes"], "method": "Plane-wave PAW r²SCAN, at a cutoff of 480 eV, with no spin–orbit coupling, zero-point energy or entropy. The periodic cell has 168 sites and one guest for every 0.74 nm² of the boundary, 8.6 Å from its images. Its size is fixed, and its second boundary, whose atoms are held, is 13.9 Å away. The learned potential PET-MAD proposed forms at the boundary from 54 starts. r²SCAN relaxed 8 of those forms, mostly the likeliest to be lowest. The perfect crystal, in a cell of 128 sites, was searched likewise. Throughout, the perfect crystal included, the guest replaces one Al atom. It may prefer another sort of site, which isn't compared here. A guest beside a vacancy wasn't tried, and a large one may lie lower there. Relaxations ran to 0.015 eV/Å, looser than the program's default, on 5 k-points with a Gaussian smearing of 0.25 eV. Each energy is a single point on 30 k-points, at a smearing of 0.15 eV, with a search for lower electronic states, extrapolated to no smearing. In those the program solves a few k-points and interpolates to the rest, which isn't its default, and the search's trials take a coarser mesh. The other cells' meshes are about as dense. The other methods are such single points on r²SCAN's lowest structures, scaled to their own volume of NiAl: PBEsol (390 eV, lengths × 0.9993) and RPBE (390 eV, lengths × 1.0186). Neighbours are an element's atoms up to 1.25 times as far as its nearest. A Bader charge is left out where the program warned that the basins are ill-defined. A segregation energy is a form's energy less that of the guest's lowest form in the perfect crystal, so a negative one means that the boundary binds it. Whether the guest would dissolve or precipitate isn't tested.", "known_errors": "In our tests on 6 cases in conducting compounds, twice the area moved the lowest segregation energy by 0.03 eV on average (3% of the mean size, and at most 0.05 eV), and the change in the work of separation by 0.02 eV on average (2% of the mean size, and at most 0.03 eV). Harder searches on other potentials found a form over 0.05 eV lower, in the bulk or at the boundary, in 1 of 20 random cases, and on the faces in 1 of 20. The wider cells were of NiAl, RuAl and TiN, the searches were in those, ZrN and TaN, and neither had a silicide or an antisite.", "lab_check": "Too few measurements could be compared to pass or fail our segregation energies in conducting compounds. Against the only one, a loosely measured free energy in NiAl, r²SCAN bound the guest too strongly, by 438% of the measured size.", "clean_boundary": {"method": "r²SCAN", "crystal": "CsCl type", "sigma": 9, "disorientation_deg": 38.94, "energy_J_m2": 1.198, "excess_volume_A": 0.5, "roomiest_hole_radius_A": 2.11, "roomiest_hole_radius_in_the_bulk_A": 1.6, "repeat_in_coincidence_cells": 1, "found_by": "A search of 5,180 trials on interatomic potentials, ranked by the learned PET-MAD, varied the grains' slide, the boundary's number of atoms and its repeat, at the crystal's composition. r²SCAN relaxed the lowest candidates, and this is the lowest of those that ended soundly, or the simplest that ties with it. Another form lies within 3% of its energy."}, "in_the_perfect_crystal": [{"form": "in place of Al", "r²SCAN": {"site_without_the_guest": {"neighbours": "8 Ni at a mean 2.48 Å and 6 Al at a mean 2.86 Å", "Voronoi_volume_A3": 11.7}, "guest_off_that_site_A": 0.5, "guest_to_neighbours_A": {"Ni": [2.34, 2.34, 2.34, 2.34, 2.87, 2.88, 2.88, 2.88], "Al": [2.5, 2.96, 2.96, 2.96, 2.96]}, "guest_Voronoi_volume_A3": 12.8, "largest_move_of_the_host_A": 0.13, "guest_Bader_charge_e": -0.73}}], "at_the_boundary": [{"form": "in place of Al, 0.6 Å from the plane (the roomiest site)", "such_places_per_nm2": 4.06, "r²SCAN": {"site_without_the_guest": {"neighbours": "6 Ni at a mean 2.53 Å and 7 Al at a mean 2.96 Å", "Voronoi_volume_A3": 14.5}, "guest_off_that_site_A": 0.66, "guest_to_neighbours_A": {"Ni": [2.18, 2.26], "Al": [2.58, 2.87, 2.94, 3.02, 3.08]}, "guest_Voronoi_volume_A3": 15.7, "largest_move_of_the_host_A": 0.18, "guest_Bader_charge_e": -0.75, "segregation_energy_eV": -1.73}}, {"form": "in place of Al, 0.2 Å from the plane", "such_places_per_nm2": 4.06, "r²SCAN": {"site_without_the_guest": {"neighbours": "6 Ni at a mean 2.44 Å and 6 Al at a mean 2.83 Å", "Voronoi_volume_A3": 12.9}, "guest_off_that_site_A": 0.44, "guest_to_neighbours_A": {"Ni": [2.2, 2.29, 2.29, 2.69], "Al": [2.53, 2.87, 2.96, 2.96, 3.08, 3.08]}, "guest_Voronoi_volume_A3": 14.0, "largest_move_of_the_host_A": 0.33, "guest_Bader_charge_e": -0.77, "segregation_energy_eV": -1.6}}, {"form": "in place of Al, 0.4 Å from the plane", "such_places_per_nm2": 4.06, "r²SCAN": {"site_without_the_guest": {"neighbours": "6 Ni at a mean 2.53 Å and 7 Al at a mean 2.92 Å", "Voronoi_volume_A3": 14.2}, "guest_off_that_site_A": 0.73, "guest_to_neighbours_A": {"Ni": [2.34, 2.35, 2.35, 2.8], "Al": [2.67, 2.89, 2.89, 3.09, 3.09]}, "guest_Voronoi_volume_A3": 16.0, "largest_move_of_the_host_A": 0.31, "guest_Bader_charge_e": -0.73, "segregation_energy_eV": -1.56}}, {"form": "in place of Al, 2.3 Å from the plane", "such_places_per_nm2": 4.06, "r²SCAN": {"site_without_the_guest": {"neighbours": "7 Ni at a mean 2.50 Å and 6 Al at a mean 2.87 Å", "Voronoi_volume_A3": 12.8}, "guest_off_that_site_A": 0.85, "guest_to_neighbours_A": {"Ni": [2.28, 2.3, 2.3], "Al": [2.32, 2.85]}, "guest_Voronoi_volume_A3": 14.2, "largest_move_of_the_host_A": 0.3, "guest_Bader_charge_e": -0.82, "segregation_energy_eV": -1.33}}, {"form": "in place of Al, 2.7 Å from the plane", "such_places_per_nm2": 4.06, "r²SCAN": {"site_without_the_guest": {"neighbours": "9 Ni at a mean 2.59 Å and 7 Al at a mean 3.17 Å", "Voronoi_volume_A3": 13.5}, "guest_off_that_site_A": 0.59, "guest_to_neighbours_A": {"Ni": [2.3, 2.31, 2.45, 2.67, 2.69, 2.79, 2.8], "Al": [2.66, 3.05, 3.09, 3.3, 3.31]}, "guest_Voronoi_volume_A3": 14.7, "largest_move_of_the_host_A": 0.19, "guest_Bader_charge_e": -0.65, "segregation_energy_eV": -1.16}}, {"form": "in place of Al, 2.2 Å from the plane", "such_places_per_nm2": 4.06, "r²SCAN": {"site_without_the_guest": {"neighbours": "7 Ni at a mean 2.50 Å and 6 Al at a mean 2.87 Å", "Voronoi_volume_A3": 12.9}, "guest_off_that_site_A": 0.5, "guest_to_neighbours_A": {"Ni": [2.26, 2.27, 2.28, 2.33, 2.81], "Al": [2.58, 2.91, 2.92, 3.18, 3.19]}, "guest_Voronoi_volume_A3": 13.5, "largest_move_of_the_host_A": 0.11, "guest_Bader_charge_e": -0.7, "segregation_energy_eV": -0.95}}, {"form": "in place of Al, 2.4 Å from the plane (the tightest site)", "such_places_per_nm2": 4.06, "r²SCAN": {"site_without_the_guest": {"neighbours": "9 Ni at a mean 2.57 Å and 5 Al at a mean 2.89 Å", "Voronoi_volume_A3": 12.6}, "guest_off_that_site_A": 0.67, "guest_to_neighbours_A": {"Al": [2.36, 2.71], "Ni": [2.41, 2.43, 2.45, 2.46, 2.75, 2.92, 2.95, 2.97]}, "guest_Voronoi_volume_A3": 14.1, "largest_move_of_the_host_A": 0.21, "segregation_energy_eV": -0.82}}], "lowest_form": {"segregation_energy_eV": {"r²SCAN": -1.73, "PBEsol": -1.5, "RPBE": -1.5}, "agreement": "The methods agree on the sign. In r²SCAN, PBEsol and RPBE the boundary binds the guest. They span 0.23 eV, or 13% of the largest."}, "cohesion": {"method": "The cell is parted at a weak cut, though not the weakest, by 13 Å of vacuum, with a dipole correction, and relaxed. The change in the work of separation is the guest's energy on the faces less that in its lowest form at the boundary (Rice and Wang's measure), so a positive one strengthens it and a negative one embrittles it. This is ideal brittle parting, with no plasticity, and it matters only as far as the guest gathers there. r²SCAN relaxed 4 of the potential's forms on the faces.", "lab_check": "Too few measurements could be compared to pass or fail our changes to cohesion in conducting compounds. r²SCAN had the right sign for 0 of 2 guests that mechanical tests find to strengthen NiAl's boundaries, or for 2 of 2 with the guest left where the cut finds it. No other compound was checked.", "doubts": ["Some of these results are doubtful; see the notes after them."], "with_the_guest_in_its_lowest_form_on_or_just_under_either_face": {"form": "1.5 Å beyond the outermost plane of a face that ends in Ni, with one Al site left empty 2.7 Å away", "r²SCAN": {"site_without_the_guest": {"neighbours": "6 Ni at a mean 2.38 Å and 5 Al at a mean 2.90 Å", "Voronoi_volume_A3": 14.6}, "guest_off_that_site_A": 2.73, "guest_to_neighbours_A": {"Ni": [2.2, 2.2]}, "largest_move_of_the_host_A": 1.94, "guest_Bader_charge_e": -0.57, "change_in_work_function_eV": 0.36, "segregation_energy_eV": -5.82}, "change_in_work_of_separation_eV_per_guest": {"r²SCAN": -4.09, "PBEsol": -3.67, "RPBE": -3.65}, "at_this_coverage": {"r²SCAN": {"J_m2": -0.89, "percent_of_the_clean_work": -21.9}}, "agreement": "The methods agree on the sign. In r²SCAN, PBEsol and RPBE it lowers the work of this parting, which may not be the easiest. They span 0.44 eV, or 11% of the largest."}, "notes_on_the_results": {"doubts": ["A form that counts on the faces moves three or more of the host's atoms by over 0.6 Å in this narrow cell, so its energy may depend on the coverage. "]}}, "structure": {"about": "The lowest form at the boundary, relaxed in r²SCAN, in Å, from the guest outwards. The boundary is normal to z.", "cell": [[6.075, 6.075, 0.0], [-6.075, 6.075, 0.0], [0.0, 0.0, 27.729]], "atoms": "Cl 0.00 0.00 0.00; Ni -0.59 1.95 0.77; Ni -0.53 -0.22 2.19; Al 1.64 1.77 -0.91; Ni -0.53 -1.94 -1.95; Ni 1.56 -0.42 -2.30; Ni -0.57 -2.64 0.89; Al 1.53 -1.69 1.74; Al -0.56 0.65 -2.81; Al 1.51 -2.47 -0.86; Al 1.54 1.29 2.32; Al -2.60 1.70 -0.88; Ni -2.64 -0.40 -2.25; Al -2.58 -1.60 1.74; Al -2.53 -2.34 -0.77; Al 3.61 -0.30 -0.28; Al -2.57 1.27 2.24; Al -0.53 3.66 -0.82; Ni 1.48 3.53 0.77; Ni -0.51 2.43 3.13; Ni 3.48 1.87 0.71; Ni 3.51 -0.24 2.16; Ni 1.46 1.99 -3.32; Al -0.52 -2.26 3.47; Ni 1.50 -0.80 3.95; Ni 3.53 -2.53 0.72; Al -0.54 -4.33 -0.86; Ni 3.53 -1.98 -1.98; Ni 1.50 -4.19 0.72; Ni -0.54 -1.33 -4.28; Al -0.52 0.48 4.48; Al 3.55 0.72 -2.82; Al -4.59 -0.31 -0.27; Ni -2.54 2.01 -3.34; Al 1.51 -2.58 -3.60; Ni 1.49 4.07 -1.95; Ni -2.54 -0.80 3.97; Al -0.53 4.47 1.72; Al 1.49 0.04 -4.70; Al -0.53 3.49 -3.57; Ni 1.47 -3.71 3.12; Ni -4.59 -0.22 2.17; Al -2.58 -2.59 -3.55; Ni -0.54 -4.01 -3.34; Ni 3.57 2.42 3.10; Al -2.56 0.04 -4.69; Al -0.54 -4.85 2.19; Ni -0.53 1.46 -5.14; Al 1.51 3.83 3.47; Al 3.52 -2.27 3.47; Al -4.61 0.77 -2.80; Ni 1.51 1.85 4.90; Al 3.53 0.47 4.47; Ni 3.53 -1.30 -4.30; Ni -2.55 1.83 4.88; Ni 5.56 -0.37 -2.13; Ni -0.52 -1.54 5.86; Al 1.50 -2.88 5.40; Al -0.53 3.19 5.42; Ni -4.59 -1.28 -4.26; Ni 3.52 1.47 -5.14; Al -4.58 0.45 4.49; Al 1.49 2.78 -5.63; Ni -0.52 -4.26 4.89; Al 1.50 -0.19 6.35; Ni 1.50 -1.96 -6.09; Al -0.53 -3.30 -5.66; Ni -0.54 5.24 3.97; Al -2.54 -2.88 5.40; Al -0.53 -0.59 -6.60; Al -2.55 2.78 -5.65; Al -2.55 -0.19 6.35; Ni -2.56 -1.96 -6.08; Ni -0.52 1.16 6.85; Ni 3.52 -1.55 5.85; Ni -4.58 1.47 -5.15; Ni 1.49 0.75 -7.05; Al 5.55 0.06 -4.67; Ni -0.53 4.14 -6.08; Al 3.52 -0.59 -6.61; Ni -2.55 0.74 -7.05; Ni 1.50 4.52 5.88; Ni 3.53 1.16 6.83; Al -0.53 2.10 -7.52; Al 1.50 2.49 7.29; Al -4.58 -0.59 -6.60; Al -2.55 2.50 7.28; Al -0.52 -3.58 7.28; Ni 1.50 -2.22 7.80; Al -0.52 -0.87 8.23; Ni -4.58 1.16 6.84; Al 5.55 -0.20 6.36; Ni -0.52 -2.62 -8.03; Ni -2.55 -2.22 7.81; Al 3.52 2.10 -7.53; Al 1.50 -3.98 -7.53; Al 1.50 -1.28 -8.49; Ni -0.52 3.85 7.81; Ni -0.53 -5.33 -7.05; Ni 1.50 3.45 -8.02; Ni 1.50 0.44 8.74; Al -2.55 -1.29 -8.48; Al 3.53 -0.87 8.23; Ni -0.53 0.08 -9.00; Ni -2.55 3.45 -8.03; Ni -2.55 0.45 8.75; Al -0.52 1.86 9.22; Al -4.57 -0.87 8.24; Al 1.50 1.44 -9.40; Ni 3.52 0.08 -9.00; Al -0.53 4.79 -8.48; Al -2.55 1.43 -9.40; Ni -0.53 -2.86 9.60; Al 3.53 1.86 9.21; Ni -4.57 0.07 -9.00; Ni 1.50 3.21 9.60; Al 1.50 -4.21 9.22; Ni -0.53 2.72 -9.90; Ni 5.55 0.45 8.74; Ni -2.55 3.22 9.59; Al -0.53 -4.64 -9.40; Al 1.50 -1.60 10.32; Ni -0.52 -0.13 10.53; Ni 1.50 -3.36 -9.91; Al -0.52 -1.90 -10.43; Al -2.55 -1.59 10.32; Ni -2.55 -3.35 -9.90; Ni 1.50 -0.50 -10.78; Ni -2.55 -0.50 -10.78; Ni 3.53 -0.13 10.53; Al 3.52 -1.90 -10.43; Al 1.50 1.18 11.08; Al -0.52 4.48 10.32; Al 1.50 4.17 -10.43; Al -2.55 1.18 11.08; Ni -4.57 -0.12 10.54; Al -0.53 0.65 -11.69; Ni -0.52 2.27 11.73; Ni 1.50 2.11 -11.70; Ni -0.52 -2.20 11.91; Al -0.52 -4.89 11.08; Ni 5.55 -0.50 -10.78; Ni -2.55 2.11 -11.70; Al 3.53 0.65 -11.69; Ni -0.52 -3.96 -11.70; Ni 1.50 -3.80 11.73; Ni 3.53 2.27 11.73; Al 1.50 -2.58 -12.15; Al -4.57 0.65 -11.69; Ni 3.53 -2.20 11.91; Ni 1.50 3.88 11.91; Al -0.52 3.49 -12.15; Al -2.55 -2.58 -12.15; Al -0.52 0.18 13.02; Ni -0.52 -1.65 -13.09; Ni 1.50 0.02 -13.15; Al 1.50 -1.76 13.06; Ni -2.55 0.02 -13.15; Al -2.55 -1.76 13.06; Al 3.53 0.18 13.02; Ni 3.53 -1.65 -13.09; Al -0.52 4.31 13.06; Al -4.57 0.18 13.02; Al 1.50 2.20 13.61; Ni 1.50 4.43 -13.09; Al -2.55 2.20 13.61; Al -0.52 -3.87 13.61; Ni 5.55 0.02 -13.15"}, "run_times": ["relaxations with the learned potential PET-MAD, which propose the guest's sites, 3 runs (128 to 168 atoms): 69 to 418 s each on 16 vCPUs (AMD EPYC).", "r²SCAN relaxation, 13 runs (128 to 168 atoms): 86 to 340 s each on 8 vCPUs (AMD EPYC).", "r²SCAN single point, with a search for lower electronic states, in the DFT code, 3 runs (128 to 168 atoms): 30 to 70 s each on one H200.", "r²SCAN single point, with a search for lower electronic states, in the DFT code, 2 runs (128 to 168 atoms): 48 to 75 s each on one H100.", "PBEsol stresses of the perfect crystal, for its lattice, in the DFT code (2 atoms): 5 s on 16 vCPUs (AMD EPYC).", "PBEsol single point, with a search for lower electronic states, in the DFT code (128 atoms): 22 s on one H100.", "PBEsol single point, with a search for lower electronic states, in the DFT code, 3 runs (128 to 168 atoms): 18 to 35 s each on one H200.", "RPBE stresses of the perfect crystal, for its lattice, in the DFT code (2 atoms): 7 s on 16 vCPUs (AMD EPYC).", "RPBE single point, with a search for lower electronic states, in the DFT code, 4 runs (128 to 168 atoms): 18 to 31 s each on one H200.", "r²SCAN single point, with a search for lower electronic states, in the DFT code, 8 runs (168 atoms): 582 to 1,198 s each on 16 vCPUs (AMD EPYC).", "PBEsol single point, with a search for lower electronic states, in the DFT code, 2 runs (168 atoms): 250 to 494 s each on 16 vCPUs (AMD EPYC).", "RPBE single point, with a search for lower electronic states, in the DFT code, 2 runs (168 atoms): 419 to 478 s each on 16 vCPUs (AMD EPYC).", "r²SCAN relaxation, 4 runs (168 atoms): 14 to 22 s each on one H200.", "r²SCAN relaxation, 3 runs (168 atoms): 194 to 605 s each on 16 vCPUs (AMD EPYC)."]}